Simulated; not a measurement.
{"formula": "Ca2BiZrO6", "space_group": "R3", "property": "band gap", "method": {"name": "HSE06, without phonons or spin–orbit coupling, but for the values that name the coupling", "program": "dft", "known_error": "We have no test on such magnets, and in our tests on 44 magnetic insulators of 3d metals HSE06 missed the measured gap by 0.7 eV on average."}, "notes": ["Whether the gap is direct is judged in the zone of the magnetic cell, which is twice as large as the crystal's primitive cell and folds its bands.", "That is with the moments along c, and is only an estimate, since a magnet's band edges may be other states in the two methods.", "The remaining notes are on the crystal's structure and ground state.", "r²SCAN can choose the wrong magnetic order, or give one to a crystal that really has none."], "caution": "The crystal's structure or ground state is in some doubt; see the notes after the results.", "values": {"band_gap_eV": 1.05, "gap_type": "indirect", "least_direct_gap_eV": 1.18, "band_gap_with_spin_orbit_eV": 1.04, "sizes_of_the_largest_moments_within_atomic_spheres_μB": {"O": 0.15, "Bi": 0.12}}, "structure": {"cell": {"a": 5.75, "c": 14.775}, "sites": [["Ca", "3a", 0, 0, 0], ["Ca", "3a", 0, 0, 0.4982], ["Bi", "3a", 0, 0, 0.2203], ["Zr", "3a", 0, 0, 0.7187], ["O", "9b", 0.0596, 0.7178, 0.7833], ["O", "9b", 0.0677, 0.3693, 0.2874]], "relaxed_in": "r²SCAN", "starting_structure": "a calculated one from the Alexandria database"}, "ground_state": {"method": "r²SCAN", "program": "dft", "energy_above_hull_meV_per_atom": 67, "band_gap_eV": 0.33, "band_gap_with_spin_orbit_eV": 0.33, "magnetic_order": "antiferromagnetic"}, "notes_on_the_results": {"notes": ["The gap with spin–orbit coupling is HSE06's, less the 0.01 eV that the coupling takes from the gap in r²SCAN on this structure.", "The coupling changes the ground state's gap by at most a third, and on average narrows its direct gaps by under a third of the least one, so the bands are taken not to be inverted by it.", "The remaining notes are on the crystal's structure and ground state.", "Each spin is spread over several atoms or lies between them. The spin density's absolute value adds up to 0.93 μB per formula unit, and the moments within atomic spheres, without their signs, to 0.72. The state that counts as parallel spins has a net moment of 0.92 μB per formula unit.", "By the formula's charges, its Bi has a partly filled s shell, so in the real crystal those ions may split into two valences, and have no moments. In our tests the lowest forms of BaBiO₃, SrBiO₃ and BiO₂ had two Bi sites and no moments."]}, "run_times": {"this_property": ["HSE06 single point with band energies (20 atoms, 32 k-points, bands at 4 k-points, spin-polarised): 4.2 min on 16 vCPUs (Intel Xeon)."]}}